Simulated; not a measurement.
{"formula": "NaBa3PdO6", "space_group": "R-3c", "property": "magnetic ordering temperature, exchange couplings and magnons", "method": {"name": "r²SCAN linear response, with a classical Monte Carlo", "program": "The DFT code and UppASD 6.0.2"}, "notes": ["These values belong to the calculated collinear order, which may well not be the real one, and another order would have others.", "The spins are turned slightly, with all the electrons free to relax, and the energy is mapped on E = −Σ J e·e over pairs of unit vectors, so a positive J favours parallel spins.", "The Curie–Weiss temperature is much rougher than an ordering temperature, and can have the wrong sign where couplings compete.", "A coupling's neighbours are the number of such pairs that an atom of its first site has, on average.", "The remaining notes are on the crystal's structure and ground state.", "Without a U, r²SCAN can turn an insulating oxide or halide with moments into a metal.", "r²SCAN can give a metal moments that are too large, or that the real one lacks, and can choose the wrong order."], "caution": "Some of these results are doubtful; see the notes after them.", "values": {"curie_temperature_K": 106, "mean_field_temperature_K": 136, "curie_weiss_temperature_K": 136, "model_keeps_the_order": true, "magnon_bandwidth_meV": 125, "spin_wave_stiffness_meV_Å2": 467, "exchange_stiffness_pJ_per_m": 1.1, "mean_spins_with_what_they_induce_μB": {"Pd": 1.0}, "chief_couplings": [{"pair": "Pd–Pd", "distance_Å": 5.96, "neighbours": 2, "J_meV": 2.69}, {"pair": "Pd–Pd", "distance_Å": 6.16, "neighbours": 6, "J_meV": 4.33}, {"pair": "Pd–Pd", "distance_Å": 7.05, "neighbours": 6, "J_meV": 0.44}]}, "structure": {"cell": {"a": 10.096, "c": 11.913}, "sites": [["Na", "6a", 0, 0, 0.25], ["Ba", "18e", 0.3592, 0, 0.25], ["Pd", "6b", 0, 0, 0], ["O", "36f", 0.018, 0.1695, 0.4001]], "relaxed_in": "r²SCAN", "starting_structure": "a calculated one from the Open Quantum Materials Database"}, "ground_state": {"method": "r²SCAN", "program": "dft", "energy_above_hull_meV_per_atom": 0, "magnetic_order": "ferromagnetic"}, "notes_on_the_results": {"notes": ["An oxide or a halide without a gap is often a false metal, whose couplings can be far from the real crystal's.", "In this calculation it is a metal. The moment on O (0.11 μB) counts as induced, and not as a spin. Induced moments are by Hirshfeld's partitioning.", "All of one atom's couplings add up to: Pd +35.1 meV. The model fades them out between 12 and 24 Å, and each sum is of the faded ones, though the chief couplings are given whole.", "In the model this order is stable against every small turn, so no spiral, canting or other order lies lower.", "Moments this small change their size as they turn, which the model leaves out, so the temperatures may be wrong by a factor of two or more.", "The magnons are from linear spin-wave theory without anisotropy. Their stiffness is the geometric mean of three principal values that run from 340 to 550 meV Å². The higher magnons would be broadened by the electrons' spin flips. The model holds these small moments at a fixed size, so its magnons may be far off.", "The response is on a k-mesh of 250 points, with a smearing of 0.1 eV.", "A metal's distant couplings converge slowly. In our test on 142 metals of up to 16 atoms, by the force theorem, a k-mesh 1.5 times as fine, with the couplings faded out by 36 Å, changed the mean-field temperature by a median 1%. It changed those stiffnesses and magnon speeds that we would give as values by a median 3%, and one in ten by over 14%, and it reversed the order's stability against small turns in 9 of the metals.", "The remaining notes are on the crystal's structure and ground state.", "The Pd ions lie on a symmetry axis and, by a rough count from the net moment, may have their d level partly filled. Uniform strains that split it led to no clearly lower state, but no run started from a Jahn–Teller distortion that alternates from ion to ion. So r²SCAN could have missed a gap that needs such a distortion, or an order of the orbitals or charges.", "The ground state's Fermi level lies about 0.2 eV below a gap of about 2.1 eV, with 2 holes between them for every 22 atoms."]}, "run_times": {"this_property": ["r²SCAN single point with exchange couplings (22 atoms, 250 k-points, spin-polarised): 27 min on 8 vCPUs (Intel Xeon).", "UppASD, classical Heisenberg Monte Carlo temperature scan with the model's ground state and spin waves (2 spins and 332 couplings per cell, supercells of some thousands of spins): 2.3 min on 2 vCPUs (AMD EPYC).", "Together these used 3.7 vCPU-hours."]}}